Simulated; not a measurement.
{"step": "HCOOH* → CHOH* + O*", "covered_by": "(MeCp)*, 3 in the cell, or 1.9 a nm²", "abbreviations": {"MeCp": "methylcyclopentadienyl, C6H7"}, "face": "Ru(0001)", "about": "Part of a network of reactions for the thermal atomic layer deposition of Ru on itself. The slab was cut from the crystal at rev-vdW-DF2's lattice (a = 2.711, c = 4.276 Å), and is 6.4 Å thick, with its lowest 50% of atoms held. In rev-vdW-DF2's tests of this slab with Cl, CO and an adatom, a finer k-mesh than the energies' moved an energy of adsorption by up to 0.01 eV (0.5%), a wider cell (where the site was the same) by 0.01 eV (0.6%), and more held layers by 0.07 eV (3.3%), where the percentages are of those energies' mean size.", "method": "Plane-wave PAW DFT in our DFT code. rev-vdW-DF2 made the structures and vibrations, from starts that learned potentials proposed, and r²SCAN+rVV10, optB88-vdW and RPBE are single points on those structures. optB88-vdW is close kin to rev-vdW-DF2, so their agreement shows little. RPBE has no dispersion, so it binds large fragments too weakly, to the slab and to each other. A star marks what is adsorbed. Energies are electronic, with no zero-point energy unless they say so. PET-MAD ran with D3 dispersion. The slab is Ru100, with its lowest 50 atoms held, in a cell of 1.59 nm² by 22.5 Å, with a dipole correction. Its k-mesh is 2×2 shifted for structures and 3×3 shifted for energies, which are extrapolated from a Gaussian smearing of 0.2 eV. Each energy had a search for lower electronic states. rev-vdW-DF2's also tested for a magnet, and the other methods have spin only where it found one. In a bond or a structure the slab's atoms are marked (s) and the layer's (l), and z is from the slab's highest atom under the layer alone. Atoms count as bonded within 1.22 times the sum of their covalent radii plus 0.1 Å, and hollows of different stacking aren't told apart. Wavenumbers are with the slab held still, so by the reduced mass the stretch of a bond to one of its atoms is too low, by up to about half where that atom is much the lighter. The layer is held still too, so the stretch of a heavy atom's bond to one of its light atoms can be several times too low. The layer's copies are spectators, and whatever the equation names is added to them. Every structure has that same count, which stay whole on the slab but are arranged anew, and its energy is taken against the layer alone, as its own search arranged it, which needn't be the lowest way. What is added can squeeze the spectators into the rest of a small cell, which can cost more than on a wide face at this coverage. Only a metal atom that is added, bare or in a complex, may bond to spectators, and not if one of its ligands is their like. Any other bond to one counts as another species, and so as another step. Whether such a layer would form, or last at a process's temperature, isn't tested here. Each reactant and product is at its lowest found, in a cell of its own with the whole layer.", "the_layer_alone_in_rev-vdW-DF2": {"copies_by_their_bonds": {"C to 1 Ru (×5)": 2, "C to 1 Ru (×4); C to 2 Ru": 1}}, "search": "The learned potential PET-MAD began 18 scans and 40 guesses with the bonds half made, tried tops in 64 further arrangements of the spectators, and refined the lowest. DFT tried 3 of its lowest paths, and a lower one may exist. Moves between sites, of the spectators too, are taken to be faster than the step.", "known_errors": ["Against 15 barriers of small molecules on Ru, Rh, Ir and NiAl, derived from measurements (three are those of functionals that match molecular beams, one of them RPBE), the mean absolute error was 0.41 eV (46% of the mean size) in rev-vdW-DF2, 0.50 (55%) in r²SCAN+rVV10, 0.35 (39%) in optB88-vdW and 0.16 (18%) in RPBE. On average rev-vdW-DF2 put the 7 from the gas 0.56 eV (77%) too low, the 5 splittings on the surface 0.29 eV (31%) too low and the 3 recombinations 0.28 eV (22%) too high. In rev-vdW-DF2, 29 differences between them of over 0.2 eV (0.87 on average) were 58% off, and 86% had the right sign. So rev-vdW-DF2 missed our pass mark (0.2 eV and 25%, with differences under 50% off and 85% right in sign). RPBE met it. Trends between faces are barely tested. No measured case had a halogen, a precursor or a large ligand, or was on Mo or a silicide.", "That check is of clean faces. Among spectators only two values were checked, water's binding among O on Ru and CO's barrier to burning among O on Rh (with 0.44 of a layer, against the measured 0.5), and the mean absolute error was 0.18 eV (20% of the mean size) in rev-vdW-DF2, 0.33 (37%) in r²SCAN+rVV10, 0.18 (21%) in optB88-vdW and 0.27 (30%) in RPBE. These are too few for a pass.", "A lower arrangement may exist. A fragment that is no step's reactant has seldom had such a start.", "Of 161 random states and tops on covered faces, a search twice as long from another seed found one lower by over 0.1 eV for 29 (18%), by 1.12 eV at most, and only a higher one for 25. It found one for 1 of the 2 that had none.", "In 14 random cases with no spin in the narrower cells, VASP's r²SCAN+rVV10 gave the saddles' heights over their two ends within 0.008 eV of this program's on average (1.0% of their mean size), and 0.04 eV at worst."], "outcome": "The top is a saddle that was converged on DFT's forces, with a negative curvature along its mode. DFT relaxations from its two sides gave the structures before and after it. Those could stop at 0.05 eV/Å, so either may be a shelf and no true minimum.", "top_above_the_reactants_eV": {"covered": {"rev-vdW-DF2": 0.72, "r²SCAN+rVV10": 0.71, "optB88-vdW": 0.75, "RPBE": 0.95, "range": "0.24 eV, 31% of their mean size (0.04 eV without RPBE)"}, "clean": {"rev-vdW-DF2": 0.59, "r²SCAN+rVV10": 0.55, "optB88-vdW": 0.63, "RPBE": 0.9}}, "top_above_the_free_molecule_eV": {"covered": {"rev-vdW-DF2": -0.09, "r²SCAN+rVV10": -0.27, "optB88-vdW": -0.11, "RPBE": 0.92, "range": "1.19 eV, 342% of their mean size (0.18 eV without RPBE)", "signs": "differ, but only by RPBE's"}, "clean": {"rev-vdW-DF2": -0.25, "r²SCAN+rVV10": -0.47, "optB88-vdW": -0.23, "RPBE": 0.72}}, "top_above_the_products_eV": {"covered": {"rev-vdW-DF2": 1.26, "r²SCAN+rVV10": 1.39, "optB88-vdW": 1.25, "RPBE": 1.11, "range": "0.28 eV, 22% of their mean size (0.14 eV without RPBE)"}, "clean": {"rev-vdW-DF2": 1.2, "r²SCAN+rVV10": 1.31, "optB88-vdW": 1.19, "RPBE": 1.06}}, "reaction_energy_eV": {"covered": {"rev-vdW-DF2": -0.55, "r²SCAN+rVV10": -0.68, "optB88-vdW": -0.5, "RPBE": -0.16, "range": "0.52 eV, 110% of their mean size (0.18 eV without RPBE)", "signs": "agree"}, "clean": {"rev-vdW-DF2": -0.61, "r²SCAN+rVV10": -0.76, "optB88-vdW": -0.56, "RPBE": -0.15}}, "rise_of_the_top_from_the_clean_face_eV": {"rev-vdW-DF2": 0.16, "r²SCAN+rVV10": 0.2, "optB88-vdW": 0.12, "RPBE": 0.21, "range": "0.09 eV, 52% of their mean size (0.08 eV without RPBE)", "signs": "agree"}, "rates": {"about": "By transition-state theory, at kT/h over the highest in free energy of the top and the two sides, with no tunnelling, diffusion or count of equivalent paths. Where two fragments meet, a constant is per site, and is to be multiplied by both coverages. The adsorbate's atoms vibrate harmonically on a rigid slab, with imaginary modes and those under 50 cm⁻¹ raised to that, which understates the entropy of what is loosely bound. They leave out the layer's own vibrations and the entropy of its arrangements.", "°C": [200, 300, 400], "forward": {"rev-vdW-DF2_zero_point_change_to_the_top_eV": -0.02, "rev-vdW-DF2_prefactor_over_the_top_at_300_°C_per_s": "1.2e+12", "log10_rate_constant_per_s": {"rev-vdW-DF2": [4.7, 6.0, 6.9], "r²SCAN+rVV10": [4.7, 6.0, 6.9], "optB88-vdW": [4.4, 5.7, 6.7], "RPBE": [2.2, 3.9, 5.2], "range": [2.5, 2.1, 1.7], "range_without_RPBE": [0.3, 0.3, 0.2]}}, "backward": {"rev-vdW-DF2_zero_point_change_to_the_top_eV": 0.01, "rev-vdW-DF2_prefactor_over_the_top_at_300_°C_per_s": "1.6e+13", "log10_rate_constant_per_s": {"rev-vdW-DF2": [-0.5, 1.9, 3.6], "r²SCAN+rVV10": [-1.8, 0.8, 2.7], "optB88-vdW": [-0.3, 2.1, 3.8], "RPBE": [1.2, 3.3, 4.8], "range": [3.0, 2.5, 2.1], "range_without_RPBE": [1.5, 1.3, 1.1]}}, "from_the_gas": {"about": "Of an ideal gas that is trapped at every collision, and then either leaves or takes this step, on 15 sites a nm². It assumes a free way to where the path begins, which may be a ready hole in the layer, so the real chance may be orders of magnitude lower.", "collisions_per_site_and_s_at_10_Pa": [12000.0, 11000.0, 10000.0], "log10_chance_per_collision_if_the_way_in_is_free": {"rev-vdW-DF2": [-3.6, -3.7, -3.7], "r²SCAN+rVV10": [-1.7, -2.2, -2.4], "optB88-vdW": [-3.4, -3.5, -3.6], "RPBE": [-14.4, -12.6, -11.4], "range": [12.7, 10.4, 9.0], "range_without_RPBE": [1.9, 1.5, 1.3]}}}, "in_rev-vdW-DF2": {"apart": {"HCOOH*": "O to 1 Ru", "CHOH*": "C to 2 Ru; O to 1 Ru", "O*": "O to 3 Ru"}, "along_the_path": {"before": {"eV_against_the_top_on_the_structures_mesh": -0.22, "parting_O1–C2_Å": 1.4, "bonded": "O to 3 Ru; C to 1 Ru"}, "top": {"eV_against_the_top_on_the_structures_mesh": 0.0, "parting_O1–C2_Å": 1.81, "bonded": "O to 3 Ru; C to 1 Ru"}, "after": {"eV_against_the_top_on_the_structures_mesh": -1.07, "parting_O1–C2_Å": 2.83, "bonded": "O to 3 Ru; C to 3 Ru; H to 1 Ru"}}, "at_the_top": {"bonds_to_the_slab_Å": {"O1–Ru(s)": [2.07, 2.1, 2.12], "C2–Ru(s)": [2.02]}, "own_bonds_Å": {"C2–H3": 1.1, "C2–O4": 1.32, "O4–H5": 1.0}, "bader_charge_e": -0.74, "bader_charges_e": {"O1": -0.86, "C2": 0.63, "H3": 0.06, "O4": -1.1, "H5": 0.53}, "work_function_eV": {"the_layer_alone": 3.84, "with_it": 3.85}, "wavenumbers_cm-1": "297i 87 146 262 282 373 428 529 654 972 1168 1216 1351 2990 3141", "to_the_nearest_spectators_Å": ["O1–H(l) 2.42", "H3–H(l) 2.98", "C2–H(l) 3.35"], "structure_Å": "O1 0.00 0.00 1.28; C2 -1.47 -0.77 2.01; H3 -1.77 0.10 2.61; O4 -1.19 -1.79 2.80; H5 -1.05 -2.59 2.22; Ru(s) -1.48 -0.80 -0.01; Ru(s) 1.34 -0.83 -0.05; Ru(s) -0.11 1.56 -0.11; H(l) 0.85 2.01 2.32; H(l) -3.50 2.53 2.47; H(l) -4.59 -1.88 2.47"}}, "notes": ["Some of the clean face's values are from a cell of another width."], "doubts": ["The barrier to getting through the layer from the gas has no estimate here, and may be what limits this step.", "Some of these results are doubtful; see the notes after them."], "notes_on_the_results": {"doubts": ["In rev-vdW-DF2 1 of 4 starts of CHOH* didn't stay as they were. The lowest of those became COH* + H*, 0.71 eV below the given state, which may be short-lived.", "In rev-vdW-DF2 1 of 4 starts of CHOH* on the clean face didn't stay as they were. The lowest of those became COH* + H*, 0.90 eV below the given state, which may be short-lived."]}, "run_times": ["a search for a fragment's layers with the learned potential PET-MAD (217 atoms): 6,153 s on 16 vCPUs (AMD EPYC).", "anneals by molecular dynamics, and relaxations with a learned potential, and not DFT (139 atoms): 61 s on one shared H100.", "relaxations with a learned potential, and not DFT (139 atoms): 2 s on one shared H100.", "rev-vdW-DF2 relaxation of a slab in our DFT code, 4 runs (139 atoms): 289 to 749 s each on 16 vCPUs (AMD EPYC).", "rev-vdW-DF2 single point on a slab in our DFT code, with a search for lower electronic states, 4 runs (139 to 144 atoms): 71 to 1,580 s each on 16 vCPUs (AMD EPYC, Intel Xeon).", "a search for a fragment's poses with the learned potential PET-MAD (105 atoms): 618 s on 16 vCPUs (AMD EPYC).", "a search for a step's saddles with the learned potential PET-MAD, 2 runs (105 to 144 atoms): 1,487 to 1,854 s each on 16 vCPUs (AMD EPYC, Intel Xeon).", "a search for a fragment's poses among spectators with the learned potential PET-MAD (144 atoms): 817 s on 16 vCPUs (Intel Xeon).", "rev-vdW-DF2 search for a saddle and its ends in our DFT code, with the learned potential PET-MAD choosing the steps (144 atoms): 1,735 s on 16 vCPUs (AMD EPYC).", "r²SCAN+rVV10 single point on a slab in our DFT code, with a search for lower electronic states, 2 runs (139 to 144 atoms): 377 to 998 s each on 16 vCPUs (AMD EPYC, Intel Xeon).", "optB88-vdW single point on a slab in our DFT code, with a search for lower electronic states, 2 runs (139 to 144 atoms): 137 to 286 s each on 16 vCPUs (Intel Xeon).", "RPBE single point on a slab in our DFT code, with a search for lower electronic states, 2 runs (139 to 144 atoms): 64 to 265 s each on 16 vCPUs (AMD EPYC, Intel Xeon).", "rev-vdW-DF2 force constants of an adsorbate by finite differences in our DFT code (144 atoms): 1,371 s on 16 vCPUs (Intel Xeon)."]}